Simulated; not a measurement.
{"formula": "La3Pd2Pt", "space_group": "Cmmm", "property": "plasma frequency and Fermi velocity", "method": {"name": "r²SCAN", "program": "The DFT code and BoltzTraP2 26.3.1", "known_error": "In our tests on 28 metals, its plasma frequencies missed the measured ones by 13% in the median and were mostly too high, most of all in the magnets Fe and FeSn, at 1.7 and 2.6 times the measured."}, "notes": ["BoltzTraP2 interpolated the bands from 2169 irreducible k-points. The sums over the Fermi surface are at 300 K, without spin–orbit coupling. The plasma frequency is Drude's, unscreened. All electrons are taken to have one mean free path λ, which isn't calculated. Correlations that make electrons heavier are left out."], "structure": {"cell": {"a": 5.138, "b": 15.683, "c": 7.334}, "sites": [["La", "4k", 0, 0, 0.2479], ["La", "8n", 0, 0.3314, 0.2564], ["Pd", "2b", 0.5, 0, 0], ["Pd", "2c", 0.5, 0, 0.5], ["Pd", "4i", 0, 0.1736, 0], ["Pt", "4j", 0, 0.1555, 0.5]], "relaxed_in": "r²SCAN", "starting_structure": "a calculated one from the Alexandria database"}, "values": {"plasma_frequency_eV": 4.73, "rms_fermi_velocity_1e5_m_per_s": 5.3, "resistivity_times_mean_free_path_1e-16_ohm_m2": 12.3, "lowest_plasma_frequency_eV": 4.58, "highest_plasma_frequency_eV": 4.94, "resistivity_times_mean_free_path_along_best_axis_1e-16_ohm_m2": 11.6, "resistivity_times_mean_free_path_along_worst_axis_1e-16_ohm_m2": 13.1}, "ground_state": {"method": "r²SCAN", "program": "dft", "energy_above_hull_meV_per_atom": 92, "magnetic_order": "none"}, "notes_on_the_results": {"notes": ["The plasma frequency is 4.94 eV along c, 4.65 along a and 4.58 along b, with a root mean square of 4.73. On their own k-mesh, these sums have 0.75 states per eV and atom at the Fermi level.", "The resistivity times λ is 11.6 × 10⁻¹⁶ Ω m² along c, 12.4 along a and 13.1 along b, with a harmonic mean of 12.3."]}, "run_times": {"this_property": ["r²SCAN single point with band energies, 11 runs (12 atoms, 160 k-points): from 19 s (bands at 320 k-points) to 1.8 min (bands at 847 k-points) on 16 vCPUs, summing to 7.8 min.", "BoltzTraP2, band interpolation and Boltzmann transport, 5 runs (12 atoms, 8 bands): from 4 s (60 irreducible k-points) to 28 s (2,169 irreducible k-points) on 4 vCPUs (AMD EPYC), summing to 49 s.", "Together these used 2.1 vCPU-hours."]}}